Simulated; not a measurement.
{"formula": "FeIr2Ge4", "space_group": "C2/m", "property": "relaxed structure and formation energy", "method": {"name": "r²SCAN", "program": "dft", "known_error": "On magnetic metals in our tests, it missed measured formation enthalpies by 0.08 eV per atom and volumes by 2% on average. Its competing phases and elements may have used any of our builds. Put on one zero, their energies agreed within 0.13 meV per atom in nine of ten, but about one magnetic run in fifty ended in another state."}, "notes": ["A learned potential took the relaxation's first steps, and DFT finished it. No distortion of lower symmetry was looked for, except any that an order of spins or orbitals brings, so the crystal may be unstable against one.", "The values with spin–orbit coupling rest on a further run, with no atom moved and the spins started along c. All the others leave it out.", "The hull is built from a list of measured and predicted phases of these elements, in the same method. Most of those were relaxed by a learned potential and then loosely by DFT, which in a few left the potential's cell as it was.", "In our tests the cohesive energies of 22 transition metals missed by 0.4 eV per atom on average, and a compound carries its elements' errors in proportion.", "The states at the Fermi level are averaged over about 0.1 eV.", "A label such as Ge1 counts that element's sites, in the structure's order.", "The formation energy is relative to ferromagnetic bcc Fe, fcc Ir and diamond Ge.", "Our list of phases has no other structure of this formula, so none was compared.", "r²SCAN puts the magnetic metals Cr, Fe and Co too low in energy beside many of their compounds, so one that has been made can seem unstable, most of all where that element is among its competing phases. In our tests, the formation energies of CoSb, Co₂P, Zr₂Co, HfCo₂, FeGe, FeSi and Cr₃Si lay about 0.1 to 0.2 eV per atom above measured ones, but those of Pt's alloys with Cr or Fe (CrPt₃, FePt, FePt₃ and Fe₃Pt) lay about as far below.", "r²SCAN can give a metal moments that are too large, or that the real one lacks, and can choose the wrong order."], "caution": "Some of these results are doubtful; see the notes after them.", "structure": {"cell": {"a": 11.752, "b": 3.648, "c": 6.171, "beta": 116.18}, "sites": [["Fe", "2a", 0, 0, 0], ["Ir", "4i", 0.2482, 0, 0.2989], ["Ge", "4i", 0.1569, 0, 0.8386], ["Ge", "4i", 0.4089, 0, 0.7098]], "relaxed_in": "r²SCAN", "before_relaxation": {"source": "a calculated one from the Alexandria database", "space_group": "C2/m", "cell": {"a": 12.54, "b": 3.146, "c": 6.496, "beta": 115.88}, "sites": [["Fe", "2a", 0, 0, 0], ["Ir", "4i", 0.2607, 0, 0.3075], ["Ge", "4i", 0.1456, 0, 0.8617], ["Ge", "4i", 0.4099, 0, 0.7023]]}}, "values": {"formation_energy_eV_per_atom": -0.133, "energy_above_hull_meV_per_atom": 110, "cohesive_energy_eV_per_atom": 5.05, "band_gap_eV": 0.0, "states_at_fermi_level_per_eV_per_atom": 0.31, "unenhanced_sommerfeld_coefficient_mJ_per_K2_per_mol_of_atoms": 0.72, "density_g_per_cm3": 10.22, "volume_Å3_per_atom": 16.96, "magnetic_order": "antiferromagnetic", "kind_of_order_is_decided_in_this_method": true, "net_moment_μB_per_formula_unit": 0.0, "formation_energy_with_spin_orbit_eV_per_atom": -0.124, "band_gap_with_spin_orbit_eV": 0.0, "states_at_fermi_level_with_spin_orbit_per_eV_per_atom": 0.31, "dimensions_of_bonding": 3, "is_polar": false, "nearest_neighbours_Å": {"Ir–Ge": 2.4, "Fe–Ge": 2.45}, "neighbours": {"Fe": "6 Ge at 2.45 Å and 2 Ir at 2.68 Å", "Ir": "6 Ge at 2.40 to 2.58 Å, 1 Fe at 2.68 Å and 2 Ir at 3.06 Å", "Ge1": "1 Fe at 2.45 Å, 3 Ir (2 at 2.48 and 1 at 2.56 Å) and 2 Ge at 2.87 Å", "Ge2": "3 Ir (1 at 2.40 and 2 at 2.58 Å) and 2 Fe at 2.45 Å"}, "shortest_distances_of_other_pairs_Å": {"Fe–Fe": 3.65}, "lowest_mixture_of_other_formulas": [{"formula": "Ir4Ge5", "space_group": "P-4c2", "share_of_atoms": 0.643, "formation_energy_eV_per_atom": -0.355, "structure_is_from": "the Materials Project"}, {"formula": "Fe3Ge", "space_group": "Pm-3m", "share_of_atoms": 0.191, "formation_energy_eV_per_atom": -0.075, "structure_is_from": "the Materials Project"}, {"formula": "Ge", "share_of_atoms": 0.167}], "energy_above_that_mixture_meV_per_atom": 110}, "notes_on_the_results": {"notes": ["The crystal's relaxation moved far from the starting structure."]}, "run_times": {"relaxation_and_ground_state": ["The learned potential PET-OMat, first guess at the structure, which DFT may not use (7 atoms): 9 s on 4 vCPUs (AMD EPYC).", "r²SCAN single point, 4 runs: from 9 s (7 atoms, 80 k-points, spin-polarised) to 23 s (14 atoms, 40 k-points, spin-polarised) on 4 vCPUs, summing to 54 s.", "r²SCAN single point, 43 runs (spin-polarised): from 6 s (14 atoms, 216 k-points, light settings) to 45 s (28 atoms, 120 k-points, light settings) on 16 vCPUs, summing to 12 min.", "r²SCAN relaxation, 12 runs (spin-polarised): from 18 s (7 atoms, 360 k-points, 6 steps) to 3.3 min (28 atoms, 90 k-points, 7 steps) on 16 vCPUs, summing to 11 min.", "r²SCAN single point with band energies (14 atoms, 392 k-points, bands at 288 k-points, spin-polarised): 50 s on 16 vCPUs (Intel Xeon).", "r²SCAN single point with density of states (14 atoms, 80 k-points, 640-point k-mesh for the density of states, spin-polarised): 32 s on 16 vCPUs (AMD EPYC).", "r²SCAN+SOC single point with density of states (14 atoms, 80 k-points, 640-point k-mesh for the density of states): 97 s on 16 vCPUs (AMD EPYC).", "Together these used 6.8 vCPU-hours."]}}